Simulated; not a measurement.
{"formula": "DyPtSb", "space_group": "F-43m", "property": "surface energy and band edges", "of": {"face": "(1 0 0)", "terminations": ["Pt, with DySb at 1.64 Å beneath it as cut", "DySb, with Pt at 1.64 Å beneath it as cut"]}, "method": {"name": "r²SCAN on a slab, with HSE06 for the band edges that are marked so", "program": "our DFT code", "known_error": "In our tests on ten faces, ionisation energies were on average 0.4 eV off in HSE06 and 0.8 in r²SCAN, and up to 1.1 and 1.7 too low (MgO), and seven faces' affinities 0.3 and 0.4 eV off on average, and up to 0.9 and 1.2; the surface energy is untested."}, "notes": ["The band edges given are the crystal's own.", "The surface stress is rough: in our test on one face of a metal, it went from 0.8 to 1.9 N/m with the mesh and the thickness.", "The cut breaks 9.3 Dy–Pt (2.84 Å), 9.3 Dy–Sb (3.28 Å) and 9.3 Pt–Sb (2.84 Å) bonds per nm², for the two new faces together.", "The slab's two sides differ, so its energy and stress are their means, and any pair of numbers is in the order of the terminations.", "The band edges leave out the 4f levels of Dy, which may really lie in the gap and set the ionisation energy or the affinity.", "The slab is bare and stoichiometric. A learned potential (PET-OMat) chose its cut and starting positions, from which r²SCAN relaxed it, with its middle held. A reconstruction may have been missed.", "The remaining notes are on the crystal's structure and ground state.", "Dy is calculated as trivalent, with its 4f electrons held in the core, so their moment and levels are left out. Its PAW file is pslibrary's, regenerated with an added f projector that was set by agreement with VASP.", "The ground state's band edges weren't searched for again with spin–orbit coupling, so its gap with that may be too wide. The ground state's two gaps alone don't show whether spin–orbit coupling has inverted the bands.", "With spin–orbit coupling a gap in r²SCAN is usually too narrow, unless the bands are inverted, so it needn't be nearer the real one than the gap without.", "The ground state's values with spin–orbit coupling are our DFT code's without it, plus the changes that VASP finds in r²SCAN, since our DFT code can't add it with our PAW files that hold 4f electrons in the core."], "caution": "Some of these results are doubtful; see the notes after them.", "structure": {"cell": {"a": 6.568}, "sites": [["Dy", "4a", 0, 0, 0], ["Pt", "4c", 0.25, 0.25, 0.25], ["Sb", "4b", 0.5, 0.5, 0.5]], "relaxed_in": "r²SCAN", "starting_structure": "a calculated one from the Materials Project", "slab": {"atoms": 21, "thickness_A": 23.0, "surface_cell": {"a": 4.64, "b": 4.64, "gamma": 90.0}}}, "values": {"mean_surface_energy_J_per_m2": 1.3, "ionisation_energy_eV": [4.21, 3.48], "electron_affinity_eV": [3.78, 3.04], "ionisation_energy_hse06_eV": [4.26, 3.42], "electron_affinity_hse06_eV": [3.49, 2.64], "work_function_eV": [3.8, 3.07], "mean_tensile_surface_stress_averaged_over_directions_N_per_m": 0.1, "outer_atoms_move_out_from_slab_middle_A": [{"Pt": -0.37}, {"Dy": -0.05, "Sb": 0.05}]}, "ground_state": {"method": "r²SCAN", "program": "our DFT code", "energy_above_hull_meV_per_atom": 0, "magnetic_order_without_4f_moments": "none"}, "notes_on_the_results": {"notes": ["The slab has next to no gap, because its faces have states of their own or charge passes between them. Moments or a larger reconstruction could open a gap and lower the energy.", "HSE06 was run on a mesh that is coarse for a slab with no gap, so its band edges are less sure.", "The values leave out spin–orbit coupling, which takes the crystal's gap from 0.44 to 0.20 eV, and can move both band edges. If it inverts the bands, the real face may have states that cross the gap.", "Another cut of this face gives 1.22 J/m².", "The remaining notes are on the crystal's structure and ground state.", "Without spin–orbit coupling, a narrow gap in r²SCAN of a compound of Sb, Te, Hg or Tl can be too wide as well as too narrow."]}, "run_times": {"this_property": ["The learned potential PET-OMat, first guess at the structure, which DFT may not use (3 atoms): 8 s on 4 vCPUs (AMD EPYC).", "The learned potential PET-OMat, screening and relaxations of candidate slabs, 4 runs (at most 128 atoms): from 21 s (1 face) to 74 s (8 faces) on 16 vCPUs (AMD EPYC), summing to 2.7 min.", "Our DFT code, r²SCAN relaxation in a fixed cell, 17 runs (cell with vacuum): from 15 s (15 atoms, 25 k-points, 6 steps) to 4.2 min (66 atoms, 20 k-points, 4 steps) on 16 vCPUs (AMD EPYC), summing to 24 min.", "Our DFT code, r²SCAN single point, 22 runs: from 24 s (18 atoms, 144 k-points, cell with vacuum) to 7.3 min (66 atoms, 42 k-points, cell with vacuum) on 16 vCPUs (AMD EPYC), summing to 52 min.", "Our DFT code, r²SCAN single point, 16 runs: from 14 s (3 atoms, 441 k-points) to 91 s (3 atoms, 3,024 k-points) on 4 vCPUs (AMD EPYC), summing to 13 min.", "Our DFT code, r²SCAN single point with band energies, 4 runs (cell with vacuum): from 33 s (21 atoms, 49 k-points, bands at 28 k-points) to 6.4 min (66 atoms, 42 k-points, bands at 17 k-points) on 16 vCPUs (AMD EPYC), summing to 10 min.", "Our DFT code, r²SCAN single point with band energies, 2 runs (3 atoms, bands at 1 k-point): 5 s (6×6×6 k-mesh) and 5 s (7×7×7 k-mesh) on 4 vCPUs (AMD EPYC).", "Our DFT code, HSE06 single point, 5 runs: from 10 s (3 atoms, 6×6×6 k-mesh) to 84 min (30 atoms, 16 k-points, cell with vacuum) on 16 vCPUs (AMD EPYC), summing to 2.4 h.", "Our DFT code, HSE06 single point, 2 runs (48 atoms, 9 k-points, cell with vacuum): 56 to 73 min each on 32 vCPUs (AMD EPYC).", "Together these used 131 vCPU-hours.", "These runs were for 7 cuts of its faces together."]}}